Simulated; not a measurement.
{"title": "The binding of Cl–O pairs in Ir", "host": {"structure": "face-centred cubic", "space_group": "Fm-3m (225)", "sites_in_the_supercell": 108, "its_shortest_side_Å": 11.6}, "method": "Plane-wave PAW DFT in VASP 6.6.1, at 0 K and with no zero-point energy, in one periodic supercell of the ideal crystal. The learned potential PET-MAD proposed starts, and r²SCAN relaxed them. PBEsol and RPBE are single points on those structures, scaled to each one's own volume, and might themselves prefer others. All three share r²SCAN's corrections for a denser k-mesh and for elastic images. Relaxations were at a fixed lattice, at 420 eV on a 2×2×2 shifted mesh. The pairs' began shaken, and any symmetry that they nearly ended with was then made exact. The guests' values are from final single points at 500 eV, on a 4×4×4 shifted mesh, with Gaussian smearing of 0.2 eV extrapolated to none. The denser mesh is 6×6×6 shifted, with r²SCAN's density held, so VASP warns of its stress and forces, which aren't used. The potential relaxed 68 placings of the pair, and r²SCAN 5 of those: the nearest few, and the potential's lowest. So a lower form, or a bound one further apart, can have been missed. Sites are compared without the correction for images, with a replaced atom going to the bulk. No run with a guest had spin.", "definitions": "A binding energy is the total energy of the two lone guests' cells, less that of the pair's cell and the perfect one, so it's positive where they attract. It's corrected for each cell's elastic energy with its periodic images, by point dipoles in an anisotropic continuum, from r²SCAN's stresses and stiffness in all three methods. Each guest is on the site that r²SCAN found lowest for it alone, of those listed as tried, and may shift in a pair. Only the lowest place of each sort is given, and another, such as a second kind of void, can lie within 0.03 eV. The host lacks only the atoms that the guests replace. No further vacancy, antisite or third guest takes part, and nothing precipitates, though any of those may lie far lower. Spins are collinear, with no spin–orbit coupling. A relaxation volume is that by which the free crystal would swell, and a moment is that in the atom's own sphere. A guest's neighbours are the host's atoms up to 0.35 Å beyond its nearest. A lone guest's offset of under 0.1 Å from its site may only be left from a shaken start.", "lab_check": "Pairs of two substitutional guests narrowly missed one of our marks against measurements. For five first-neighbour pairs of In in Cu and Ag, measured by perturbed angular correlation (tabulated by Baumvol et al., Phys. Rev. B 22, 5115), r²SCAN's mean error is 0.032 eV, or 29% of their mean binding, where the mark was 30%. But its mean error in their differences is 78% of the mean difference, where the mark was 70%. The sign is right in those five, and in five of six others of In in Ag (measured by Sternik and Królas). The sixth, In–Mn, attracts in the lab, while r²SCAN finds next to no binding. No other host, and no non-metal guest, was checked.", "known_errors": "The cell's size is probably the largest error. Going from 108 to 256 atoms moved r²SCAN's binding energy of the closest pair by 0.004 eV (2%) for Al–Al in Cu and 0.005 (10%) for Cu–Cu in Al, but by 0.08 (48%) for Ti–O in Al, whose greatest fell by 0.06 (60%). So one of under about 0.1 eV may be the cell's, even where the methods agree. Relaxing at the coarser settings can leave 0.02 eV, which is 20% of a weak binding of 0.1 eV. In five cases, denser meshes moved r²SCAN's by up to 0.024 eV (at most 14% of a case's largest), and the other two methods', with the shared correction, by up to 0.04 (at most 42%). In two, a higher cutoff with harder datasets moved them by up to 0.008 eV (5%). Those tests moved a lone guest's relaxation volume by up to 1.3 Å³ (20%). A harder search with the same potential, from another seed, found no lower pair in 6 of 6 cases. All these tests were in Al or Cu, but for one of the self-consistent mesh in Mo. Halving the smearing moves a binding energy by 0.005 eV on average (5% of a weak one), and by up to 0.025. No second code has repeated these values.", "host's_volume_per_atom_Å³": {"r²SCAN": 14.3, "PBEsol": 14.09, "RPBE": 14.69}, "lone_guests_in_r²SCAN": {"Cl": {"site": "off-centre in a vacancy of Ir", "other_sites_tried_eV_above_it": {"between the sites": 3.86}, "neighbours_Å": "3 Ir at 2.35", "off_its_site_Å": 0.58, "Bader_charge": -0.29, "relaxation_volume_Å³": 3.8, "principal_elastic_dipoles_eV": [6.3, 10.4, 10.4]}, "O": {"site": "off-centre in a vacancy of Ir", "other_sites_tried_eV_above_it": {"between the sites": 0.35}, "neighbours_Å": "3 Ir at 2.00", "off_its_site_Å": 1.11, "Bader_charge": -0.79, "relaxation_volume_Å³": -0.1, "principal_elastic_dipoles_eV": [-4.1, 1.8, 1.8]}}, "pairs": [{"distance_Å": 2.23, "binding_energy_eV": {"r²SCAN": 0.897, "PBEsol": 0.925, "RPBE": 0.873}, "of_which_the_corrections_eV": {"for_images": -0.001, "to_the_densest_mesh": 0.008}, "r²SCAN": {"their_sites'_distance_Å": 2.72, "shared_neighbours": 0, "change_in_relaxation_volume_Å³": -0.5, "host's_largest_move_Å": 0.12, "Cl": {"neighbours_Å": "2 Ir at 2.37, 2 Ir at 2.41", "off_its_site_Å": 0.64, "Bader_charge": -0.22}, "O": {"neighbours_Å": "2 Ir at 1.94", "off_its_site_Å": 1.21, "Bader_charge": -0.77}}}, {"distance_Å": 2.48, "binding_energy_eV": {"r²SCAN": 1.502, "PBEsol": 1.348, "RPBE": 1.356}, "of_which_the_corrections_eV": {"for_images": 0.0, "to_the_densest_mesh": 0.007}, "r²SCAN": {"their_sites'_distance_Å": 2.72, "shared_neighbours": 0, "change_in_relaxation_volume_Å³": 0.3, "host's_largest_move_Å": 0.16, "Cl": {"neighbours_Å": "1 Ir at 2.29, 1 Ir at 2.42, 1 Ir at 2.54", "off_its_site_Å": 0.79, "Bader_charge": -0.29}, "O": {"neighbours_Å": "1 Ir at 1.96, 1 Ir at 1.98, 1 Ir at 2.00", "off_its_site_Å": 1.28, "Bader_charge": -0.82}}}, {"distance_Å": 2.69, "binding_energy_eV": {"r²SCAN": 1.935, "PBEsol": 1.74, "RPBE": 1.717}, "of_which_the_corrections_eV": {"for_images": 0.004, "to_the_densest_mesh": 0.004}, "r²SCAN": {"their_sites'_distance_Å": 2.72, "shared_neighbours": 0, "change_in_relaxation_volume_Å³": -0.4, "host's_largest_move_Å": 0.14, "Cl": {"neighbours_Å": "4 Ir at 2.42", "off_its_site_Å": 1.1, "Bader_charge": -0.32}, "O": {"neighbours_Å": "3 Ir at 1.99", "off_its_site_Å": 1.19, "Bader_charge": -0.81}}}, {"distance_Å": 3.04, "binding_energy_eV": {"r²SCAN": 0.278, "PBEsol": 0.224, "RPBE": 0.249}, "of_which_the_corrections_eV": {"for_images": 0.002, "to_the_densest_mesh": 0.009}, "r²SCAN": {"their_sites'_distance_Å": 3.85, "shared_neighbours": 0, "change_in_relaxation_volume_Å³": 0.6, "host's_largest_move_Å": 0.13, "Cl": {"neighbours_Å": "2 Ir at 2.31, 1 Ir at 2.36", "off_its_site_Å": 0.65, "Bader_charge": -0.31}, "O": {"neighbours_Å": "2 Ir at 1.99, 1 Ir at 2.02", "off_its_site_Å": 1.16, "Bader_charge": -0.8}}}, {"distance_Å": 4.36, "binding_energy_eV": {"r²SCAN": 0.15, "PBEsol": 0.119, "RPBE": 0.133}, "of_which_the_corrections_eV": {"for_images": 0.0, "to_the_densest_mesh": 0.004}, "r²SCAN": {"their_sites'_distance_Å": 4.72, "shared_neighbours": 0, "change_in_relaxation_volume_Å³": 0.3, "host's_largest_move_Å": 0.13, "Cl": {"neighbours_Å": "2 Ir at 2.35, 1 Ir at 2.36", "off_its_site_Å": 0.58, "Bader_charge": -0.3}, "O": {"neighbours_Å": "3 Ir at 2.00", "off_its_site_Å": 1.15, "Bader_charge": -0.8}}}], "greatest_binding_energy_of_these_eV": {"r²SCAN": 1.935, "PBEsol": 1.74, "RPBE": 1.717}, "the_methods'_agreement": {"the_closest_form": "attracts in r²SCAN, PBEsol and RPBE", "each_method's_lowest_form": "attracts in r²SCAN, PBEsol and RPBE", "methods_that_prefer_another_form_than_r²SCAN's_by_over_0.02_eV": "none"}, "pairing_constant": {"about": "The number of pairs over the product of the lone guests' numbers, all three counted per host atom, in a dilute solution at equilibrium. It's summed over the listed forms that bind, each by its number of orientations, and has no vibrational or magnetic entropy, so it's good only to an order of magnitude at best. It's less sure where a lone guest rattles on its site, as F does in Cu, whose 24 orientations could as well count as one. The guests may not move fast enough to reach it.", "log10_at_100_°C": {"r²SCAN": 25.7, "PBEsol": 23.1, "RPBE": 22.8}, "log10_at_400_°C": {"r²SCAN": 14.1, "PBEsol": 12.6, "RPBE": 12.4}}, "atoms_near_r²SCAN's_lowest_pair_Å": "Cl 0.00 0.00 0.00; O -1.84 -1.84 -0.68; Ir -3.12 -3.12 0.13; Ir -1.04 -3.13 -1.96; Ir -3.13 -1.04 -1.96; Ir -1.18 0.86 -1.93; Ir 0.86 -1.18 -1.93; Ir -1.20 0.81 1.94; Ir 0.81 -1.20 1.94; Ir -1.18 2.75 0.02; Ir 2.75 -1.18 0.02; Ir -1.14 -3.08 1.95; Ir -3.08 -1.14 1.95; Ir -3.12 0.83 0.03; Ir 0.83 -3.12 0.03; Ir -1.14 -1.14 -3.84; Ir -1.14 -5.00 0.03; Ir -5.00 -1.14 0.03; Ir 0.78 2.70 -1.90; Ir 2.70 0.78 -1.90; Ir 0.78 2.69 1.92; Ir 2.69 0.78 1.92", "doubts": ["Each guest replaces an atom of its own. The two weren't tried in place of a single atom, which may be lower.", "Some of these results are doubtful; see the notes after them."], "notes_on_the_results": {"doubts": ["Alone, Cl and O are each in effect an interstitial bound to a vacancy, so part of a binding may be to the vacancy.", "r²SCAN's binding energy is still +0.15 eV in the farthest form, so further shells, and the guests' periodic images, may matter too."]}, "run_times": ["a reference's energy against its size, by r²SCAN in VASP (1 atoms): 72 s on 32 vCPUs (AMD EPYC).", "a reference's energy against its size, by PBEsol in VASP (1 atoms): 39 s on 32 vCPUs (AMD EPYC).", "a reference's energy against its size, by RPBE in VASP (1 atoms): 39 s on 32 vCPUs (AMD EPYC).", "a relaxation by r²SCAN at the quick settings, in VASP, 16 runs (108 to 109 atoms): 676 to 2,899 s each on 32 vCPUs (AMD EPYC, Intel Xeon).", "the strained host, for its stiffness, by r²SCAN in VASP, 6 runs (1 atoms): 313 to 358 s each on 32 vCPUs (AMD EPYC, Intel Xeon).", "tests of the perfect cell for a distortion and a moment, by r²SCAN in VASP (108 atoms): 4,508 s on 32 vCPUs (AMD EPYC).", "a single point by r²SCAN at the final settings, and on a denser mesh with its density held, in VASP, 11 runs (108 to 109 atoms): 1,822 to 20,145 s each on 32 vCPUs (AMD EPYC, Intel Xeon).", "a search with the learned potential PET-MAD, 9 runs: 44 to 378 s each on 8 vCPUs (AMD EPYC, Intel Xeon).", "a single point by PBEsol at the final settings, in VASP, 8 runs (108 atoms): 328 to 4,363 s each on 32 vCPUs (AMD EPYC, Intel Xeon).", "a single point by RPBE at the final settings, in VASP, 8 runs (108 atoms): 547 to 6,536 s each on 32 vCPUs (AMD EPYC, Intel Xeon)."]}